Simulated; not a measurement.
{"formula": "Zn4MnO5", "space_group": "Cm", "property": "magnetic ground state among collinear orders", "method": {"name": "r²SCAN+U (U = 1.7 eV on Mn)", "program": "dft", "known_error": "On oxides and halides with a U in our tests, it told rightly whether a magnet has a net moment or is an antiferromagnet in 158 of 184, missed measured ordered moments by 0.3 μB on average, and gave an order to 10 of 11 that really have none. Its competing phases and elements may have used any of our builds. Put on one zero, their energies agreed within 0.13 meV per atom in nine of ten, but about one magnetic run in fifty ended in another state."}, "notes": ["The moments are spins alone, and a site's is that within a sphere whose radius is about 0.4 of its atom's shortest bond.", "A label such as Mn2 counts that element's sites, in the structure's order.", "In our tests on oxides of divalent Mn or Ni, the gap in r²SCAN with a U was mostly too narrow, by up to 1.8 eV."], "caution": "Some of these results are doubtful; see the notes after them.", "values": {"magnetic_order": "antiferromagnetic", "kind_of_order_is_decided_in_this_method": true, "net_moment_μB_per_formula_unit": 0.0, "site_moments_μB": {"Mn2": [4.0, -4.0], "Mn1": [4.0, -4.0], "O7": [0.04, -0.04], "O5": [0.04, -0.04], "O4": [0.04, -0.04], "O2": [0.04, -0.04]}, "list_of_orders": [{"order": "the ground state's order (spins opposed in all of the Mn2–Mn2 pairs at 3.27 Å, all of the Mn1–Mn1 pairs at 3.27 Å, none of the Mn1–Mn2 pairs at 5.69 Å and none at 7.68 Å)", "energy_meV_per_magnetic_atom": -56}, {"order": "spins opposed in all of the Mn2–Mn2 pairs at 3.27 Å, all of the Mn1–Mn1 pairs at 3.27 Å, none of the Mn1–Mn2 pairs at 5.69 Å and all at 7.68 Å", "energy_meV_per_magnetic_atom": -56}, {"order": "spins opposed in all of the Mn2–Mn2 pairs at 3.27 Å, all of the Mn1–Mn1 pairs at 3.27 Å, all of the Mn1–Mn2 pairs at 5.69 Å and none at 7.68 Å", "energy_meV_per_magnetic_atom": -55}, {"order": "parallel spins", "energy_meV_per_magnetic_atom": 0}]}, "structure": {"cell": {"a": 11.95, "b": 3.251, "c": 12.494, "beta": 93.35}, "sites": [["Zn", "2a", 0, 0, 0], ["Zn", "2a", 0.0651, 0, 0.3638], ["Zn", "2a", 0.2, 0, 0.5996], ["Zn", "2a", 0.3991, 0, 0.2001], ["Zn", "2a", 0.596, 0, 0.7975], ["Zn", "2a", 0.6638, 0, 0.1672], ["Zn", "2a", 0.7949, 0, 0.3957], ["Zn", "2a", 0.8639, 0, 0.766], ["Mn", "2a", 0.2653, 0, 0.9664], ["Mn", "2a", 0.4647, 0, 0.5628], ["O", "2a", 0.0153, 0, 0.8423], ["O", "2a", 0.1477, 0, 0.0792], ["O", "2a", 0.2153, 0, 0.4419], ["O", "2a", 0.3487, 0, 0.6773], ["O", "2a", 0.4217, 0, 0.0446], ["O", "2a", 0.5502, 0, 0.2752], ["O", "2a", 0.6203, 0, 0.6425], ["O", "2a", 0.7472, 0, 0.8698], ["O", "2a", 0.8162, 0, 0.2401], ["O", "2a", 0.9469, 0, 0.4662]], "relaxed_in": "r²SCAN+U (U = 1.7 eV on Mn)", "starting_structure": "a calculated one from the Materials Project"}, "ground_state": {"method": "r²SCAN+U", "program": "dft", "energy_above_hull_meV_per_atom": 9}, "notes_on_the_results": {"notes": ["By their coarse meshes of k-points, the list's energies can be several meV off.", "The crystal's relaxation began in space group P1 with 20 atoms in the primitive cell, and ended within 0.03 Å of the higher symmetry of space group Cm.", "Spins are opposed in all of the Mn1–Mn1 pairs at 3.25 Å and in all of the Mn2–Mn2 pairs at 3.25 Å.", "This is the lowest state found from 14 collinear starts. The list's distances and energies, per Mn, are from rougher runs with fewer k-points, on the structure relaxed from parallel spins. With the two compared states relaxed and with the full k-points, this state lies 57 meV per Mn below parallel spins. The list leaves out further states, from −55 up."]}}